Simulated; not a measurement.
{"formula": "Ca10Si3O12(SO4)3F2", "space_group": "P-6", "property": "Bader charges", "method": {"name": "r²SCAN, with Bader's analysis of the density", "program": "our DFT code", "known_error": "In our tests on over 100 crystals, our DFT code's and VASP's mean charges of an element differed by 0.01 e in the median, and by about 0.3 e at most, in perchlorates, where our DFT code's match a calculation with all the electrons."}, "notes": ["Sites are numbered by element in the order of the structure's list, and are given only where an element's atoms differ by 0.05 e or more.", "A Bader charge is not an oxidation state: in a salt it's usually smaller, and in an alloy it also counts how the atoms share the space.", "Our own script averages the atoms' charges, and gives any maximum of the density on a bond between two like atoms of a non-metal or metalloid to those atoms.", "The remaining notes are on the crystal's structure and ground state.", "The gap in r²SCAN is typically 20 to 30% too narrow, by our tests."], "structure": {"cell": {"a": 9.408, "c": 6.916}, "sites": [["Ca", "2g", 0, 0, 0.2243], ["Ca", "2h", "1/3", "2/3", 0.227], ["Ca", "3j", 0.4224, 0.0857, 0], ["Ca", "3k", 0.4308, 0.3462, 0.5], ["Si", "3j", 0.056, 0.6959, 0], ["S", "3k", 0.0433, 0.3003, 0.5], ["O", "3j", 0.1928, 0.1606, 0], ["O", "3j", 0.197, 0.453, 0], ["O", "3k", 0.074, 0.8677, 0.5], ["O", "3k", 0.1623, 0.4779, 0.5], ["O", "6l", 0.0014, 0.5788, 0.1922], ["O", "6l", 0.3153, 0.0644, 0.3288], ["F", "1e", "2/3", "1/3", 0], ["F", "1f", "2/3", "1/3", 0.5]], "relaxed_in": "r²SCAN", "starting_structure": "a calculated one from the Materials Project"}, "values": {"mean_charges_e": {"Ca": 1.65, "Si": 3.3, "S": 4.09, "O": -1.54, "F": -0.85}, "charges_of_unlike_sites_e": {"O1": -1.62, "O2": -1.62, "O3": -1.46, "O4": -1.46, "O5": -1.62, "O6": -1.46}, "mean_basin_volumes_Å3": {"Ca": 11.9, "Si": 2.8, "S": 3.4, "O": 14.9, "F": 17.3}}, "ground_state": {"method": "r²SCAN", "program": "our DFT code", "energy_above_hull_meV_per_atom": 11, "magnetic_order": "none"}, "run_times": {"this_property": ["Our DFT code, r²SCAN single point with Bader charges (42 atoms, 96 k-points): 31 s on 16 vCPUs (AMD EPYC)."]}}